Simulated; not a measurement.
{"formula": "HfZr3O8", "space_group": "I-42m", "property": "point defect", "of": {"defect": "Zr on Hf's site"}, "method": {"name": "HSE06 supercell at one k-point, with the atoms relaxed from where r²SCAN left them after a search in PBEsol, and corrected for its size, with r²SCAN's changes of energy in a larger supercell of 144 atoms", "program": "VASP 6.6.1, with our DFT code for the band gap and the permittivities, and pydefect 0.10.1 for the correction", "known_error": "This sort of defect wasn't checked systematically, but donors' levels deeper than 0.1 eV were 0.3 eV from measured ones on average, and anion vacancies' 0.5 eV; those tests had no larger supercell and no relaxation in the hybrid."}, "notes": ["Charges from +2 to −2 were calculated, in a supercell of 60 atoms whose images lie 9.6 Å apart. There, at one mean-value k-point, away from Γ, VASP relaxed 18 defect structures with PBEsol, and then, with r²SCAN, the best at each charge that the defect held. A relaxation stops, often at its first step in the second functional, once it is predicted to gain under 4 meV more in the first or 8 meV in the second, and that gain is counted. One that runs out of steps may have up to 50 meV left. The size correction (after Kumagai and Oba) uses a static permittivity of 18 to 86 by axis.", "Where Zr has a partly filled d or f shell, its levels are less sure, since its starting structures and spins are r²SCAN's, and a hybrid too can misplace such a shell.", "An electron that might trap itself beside it wasn't sought. This Zr has no valence electron left to give once the defect's charge is 0, so at +2 the further holes are on the host's atoms, some of which may have formed a new bond. Only the nearest neighbours are listed, so longer bonds may be left out.", "The remaining notes are on the crystal's structure and ground state.", "The gap in r²SCAN is typically 20 to 30% too narrow, by our tests."], "caution": "Some of these results are doubtful; see the notes after them.", "values": {"host_band_gap_eV": 5.84, "stable_charges": [2, 0], "transition_levels": [{"charges": "+2/0", "above_valence_band_eV": 1.29, "below_conduction_band_eV": 4.55}]}, "structure": {"cell": {"a": 5.084, "c": 10.444}, "sites": [["Hf", "2a", 0, 0, 0], ["Zr", "2b", 0, 0, 0.5], ["Zr", "4d", 0, 0.5, 0.25], ["O", "8i", 0.2487, 0.2487, 0.098], ["O", "8i", 0.2501, 0.2501, 0.8487]], "relaxed_in": "r²SCAN", "starting_structure": "an ordered model of a disordered alloy, made by putting other elements into a structure from the Materials Project or the Crystallography Open Database and relaxing it with the learned potential PET-OMat"}, "ground_state": {"method": "r²SCAN", "program": "our DFT code", "energy_above_hull_meV_per_atom": 32, "magnetic_order": "none"}, "notes_on_the_results": {"notes": ["VASP then relaxed the perfect cell and four of the defect's structures in HSE06, on the same lattice. The perfect cell's atoms hardly moved. The valence-band top is the perfect cell's highest level, moved by r²SCAN's step from its k-point to the true top. The gap of 5.84 eV is HSE06's by our DFT code on r²SCAN's structure, plus the 0.01 eV by which relaxing widened it at the cell's k-point. These values leave out spin–orbit coupling, which hardly changes the ground state's gap.", "With r²SCAN, VASP also relaxed the states that are stable or nearly so in a larger supercell, of 144 atoms whose images lie 12.0 Å apart, and corrected them likewise. That changed their energies by +0.03 eV at +2, −0.11 eV at +1 and 0.00 eV at 0. HSE06 wasn't run in that cell, and its energies at those charges are given the same changes.", "As the Fermi level rises through the gap, the defect's charge goes from +2 to 0. (+2/0) lies 1.29 eV above the valence-band top and 4.55 eV below the conduction-band bottom. It takes more than one electron at once (negative U), and there the charge +1 lies 0.66 eV higher. No negative state was found to be stable in the gap.", "Counting from the valence-band top, the study from r²SCAN's energies, in HSE06's gap of 5.83 eV on r²SCAN's structure, has (+2/0) at 1.16 eV.", "At a charge of 0, it has 8 O at 2.07 to 2.41 Å, where Hf had 8 O at 2.06 to 2.40 Å. At a charge of +2, it has 7 O at 2.00 to 2.30 Å, where Hf had 8 O at 2.06 to 2.40 Å, and lies 0.3 Å off the site, and one O atom has moved 1.2 Å off its site.", "The defect's own relaxation in HSE06 gained 0.05 eV at +2, 0.06 eV at +1 and 0.00 eV at 0.", "In the study in r²SCAN, but for the move of the valence-band top to HSE06's, the last hole at a charge of +2 is bound hardly more deeply, if at all, than one that traps itself in the perfect crystal, which gains 0.64 eV with its self-interaction avoided. So it may belong or pass to the host, and that charge may not be stable. HSE06 often makes so wide a gap too narrow, by a few tenths of an eV or, in the widest, by over 2 eV, so levels may lie further from one edge or both than is given, and one just inside the true gap may be missed."]}, "run_times": {"this_property": ["Our DFT code, HSE06 single point with band energies (12 atoms, 75 k-points, bands at 7 k-points): 78 s on 16 vCPUs (AMD EPYC).", "Our DFT code, r²SCAN single point with band energies (12 atoms, 147 k-points, bands at 4 k-points): 10 s on 4 vCPUs (AMD EPYC).", "Our DFT code, r²SCAN DFPT Γ-point phonons, permittivity and Born charges with their ground state (12 atoms, 75 k-points, 75-point k-mesh for the density and further k-points of its own for the field's response): 21 s on 16 vCPUs (AMD EPYC).", "pydefect, finite-size charge corrections, 28 runs: 1 to 3 s each on 4 vCPUs (AMD EPYC), summing to 54 s.", "Its runs, timed or not, include those on the perfect crystal, and the semilocal search for the defect's structures."]}}